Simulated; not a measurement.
{"formula": "Hf4GeC2Bi", "space_group": "P-6m2", "property": "electric field gradients and quadrupole couplings", "method": {"name": "r²SCAN", "program": "dft", "known_error": "In our tests on 74 crystals, 83 quadrupole couplings of various elements lay typically 10% from the measured ones, and within 25% four times in five, though small ones can be far off."}, "notes": ["The gradients are for atoms at rest. Vzz is the tensor's principal value of largest size. A coupling is the size of eQVzz/h, for the isotope's tabulated quadrupole moment Q (Stone, IAEA, INDC(NDS)-0833, 2021, and for Bi arXiv:2503.19488). A site's number counts its element's sites in the structure's order. The gradients are calculated with harder PAW data than usual, which can change the gradients at elements other than Bi by about a tenth.", "Spin–orbit coupling is left out, which can move the gradients at and beside Hf and Bi. In our tests it moved some heavy elements' by next to nothing, and Bi's in Bi₂Se₃ by over half."], "caution": "Some of these results are doubtful; see the notes after them.", "values": {"sites": {"Hf1": {"Vzz_1e21_V_per_m2": 10.7, "asymmetry": 0.0, "isotope": "177Hf", "quadrupole_coupling_size_MHz": 875, "highest_NQR_line_MHz": 188}, "Hf2": {"Vzz_1e21_V_per_m2": 2.08, "asymmetry": 0.0, "isotope": "177Hf", "quadrupole_coupling_size_MHz": 169, "highest_NQR_line_MHz": 36.3}, "Ge": {"Vzz_1e21_V_per_m2": -19.5, "asymmetry": 0.0, "isotope": "73Ge", "quadrupole_coupling_size_MHz": 92.3, "highest_NQR_line_MHz": 15.4}, "C": {"Vzz_1e21_V_per_m2": 0.16, "asymmetry": 0.0}, "Bi": {"Vzz_1e21_V_per_m2": -45.6, "asymmetry": 0.0, "Vzz_axis": "along c", "isotope": "209Bi", "quadrupole_coupling_size_MHz": 465, "highest_NQR_line_MHz": 77.5}}}, "structure": {"cell": {"a": 3.364, "c": 13.862}, "sites": [["Hf", "2g", 0, 0, 0.3253], ["Hf", "2h", "1/3", "2/3", 0.1505], ["Ge", "1a", 0, 0, 0], ["C", "2i", "2/3", "1/3", 0.2393], ["Bi", "1d", "1/3", "2/3", 0.5]], "relaxed_in": "r²SCAN", "starting_structure": "a calculated one from the Open Quantum Materials Database"}, "ground_state": {"method": "r²SCAN", "program": "dft", "energy_above_hull_meV_per_atom": 90, "magnetic_order": "none"}, "notes_on_the_results": {"notes": ["By Löwdin's projections, Bi's p orbital along the axis of Vzz holds 1.31 electrons, and the two across it 1.07 each on average. These counts move charge from anions to cations, so they compare only between sites with like neighbours, and to about 0.03 electron. In our tests such counts followed large changes of a gradient, but not always those of about 10%.", "At Hf1, Hf2, Ge and C, a coarser mesh of k-points may change the gradient by up to a quarter, or by 0.04 × 10²¹ V/m² where it is small."]}, "run_times": {"this_property": ["r²SCAN single point with electric field gradients (8 atoms, 3,456 k-points, 800 eV cutoff): 57 s on 16 vCPUs (AMD EPYC).", "r²SCAN single point with electric field gradients (8 atoms, 1,805 k-points, 800 eV cutoff): 89 s on 4 vCPUs (AMD EPYC).", "r²SCAN single point (8 atoms, 900 k-points): 34 s on 4 vCPUs (AMD EPYC).", "Together these used 23 vCPU-minutes."]}}